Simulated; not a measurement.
{"film": "amorphous In–Zn oxide (In:Zn = 1:2)", "defect": "an oxygen vacancy", "series": "Oxygen vacancies in amorphous In–Zn oxide (In:Zn = 1:2), from site to site", "method": "Plane-wave PAW DFT in our DFT code, at the one k-point (¼, ¼, ¼) and at the film's own fixed lattice. r²SCAN found the structures, with the middle of a smooth cutoff at 330 eV in the searches and then at 540 eV. HSE06, DD-PBE0 and HISS are single points at those structures, at 510 eV. DD-PBE0 has 1/ε∞ = 0.249 of exact exchange, by the film's calculated ε∞, and HISS is a double range-separated hybrid. An even number of electrons was relaxed without spin, and then tested for a lower magnetic state in r²SCAN, but in the hybrids only at saddles with a narrow gap. \"HSE06, relaxed\" is no single point, but has each structure converged again in HSE06. At each charge DFT relaxed starting structures about the site, and for a full shell that stayed there a learned potential proposed more. The lowest form at the site was taken, which needn't be the lowest in the cell. Where hops were searched, it then settled, step by step, into any lower minimum that it reaches with its electrons kept, either over less than 0.2 eV or, if that minimum is no hop away, by a way no higher than its lowest hop. Values are for the settled form unless they say otherwise. A vacancy lies at that O site of the perfect film which is left over when all O are matched to those by the least movement, so it can move while trapped electrons stay on some of the same metals. An ionised one often settles at another site, and its main level then includes that move. Annealing, which wasn't done, would let an ionised one find lower sites and the glass close up further about it, and so raise its levels. A formation energy has the Fermi level at the conduction edge, counts O from ½O₂ and H from ½H₂ at rest, and has Kumagai and Oba's correction for a charge's images. A level (q/q′) is the Fermi level at which those charges tie. Levels are counted from the same method's conduction edge in the perfect cell, with its atoms at rest, so a negative one is in the gap and a positive one in the band. That edge is at Γ, from a 2×2×2 mesh. Electrons that spread over more than a quarter of the atoms are the band's, and give no value. Atoms' shares and charges, lengths and harmonic wavenumbers are r²SCAN's. A free energy adds the ideal gas and three modes for each atom that comes or goes, and no other change in the film's vibrations or edges. To see whether the glass itself had relaxed, each full shell's form was undone, with any missing O put back in the best of up to 25 holes. A form one hop away wasn't, and may include such a gain. It's the end of one of the lowest few hops, and others may end lower. In, Ga and Zn count as bonded to O within 2.65, 2.35 and 2.5 Å, and to H within 2.45, 2.2 and 2.25. A bond to O is broken or made if it passes that by 0.15 Å on both sides. Coordinates are in Å from the O, the vacant site, the H or the middle of two H.", "film's_making": "The film is modelled by 7 cubic, periodic and stoichiometric cells of 156 atoms, with no surface and no hydrogen of their own. A learned potential cooled each from a melt, at 10 K/ps from 1,900 to 700 K, at no pressure. 1 more of this film's cells was dropped for beginning to crystallise. r²SCAN relaxed the cells to zero pressure, though a cube keeps a shear stress of about 1 GPa, and aged them: it put a vacancy (neutral, and +2) or a proton at each O, or a hydride beside each metal atom, relaxed, undid that and relaxed again, and kept any form that was over 0.04 eV lower with no O–O or metal–metal bond. A wider search can still find lower ones. A sputtered or ALD film isn't made so, and its structure may differ.", "known_errors": "At 34 sites r²SCAN's search was repeated with twice the effort and another seed. Of their 60 forms, 49 kept their energy within 0.05 eV. Seven came out lower, by up to 0.4 eV (about 30% of r²SCAN's gap), and four higher, by up to 0.75. Forms in five compositions were relaxed again in cells eight times as large, in r²SCAN at the lower cutoff and with no new search. Some bare vacancies then gave their electrons to the band, and fell by 0.4 to 1.5 eV (30% of r²SCAN's gap or more), so the small cell can hold forms that a film wouldn't. They were all three neutral ones whose filled level lay within 0.3 eV of the conduction edge, three of 13 from there to 0.7, and seven of nine at +1 within 0.6, but none of 13 deeper forms. With electrons kept at the defect, 39 levels moved by 0.05 eV (root mean square; 4% of that gap), and 81 formation energies by 0.06, but 20 others, in which more than five atoms move over 0.5 Å, by 0.18 (15%). At the same structures, 16 r²SCAN levels differed in VASP by 0.04 eV, and 40 formation energies by 0.07 (root mean squares; 3 and 5% of the gap). From each method's conduction edge, 29 levels lay on average 0.57 eV higher in r²SCAN than in the RPA with G₀W₀'s edge, and 0.40 higher in HSE06 (19 and 14% of G₀W₀'s gap). DD-PBE0's and HISS's differed from the RPA's by 2 and 5% of it (root mean squares), though their gaps are 17% wider. Where the ionised vacancy barely stays at its site, how far it settles depends on the search. ", "lab_check": "We found no measured thermodynamic level or formation energy of this defect in an amorphous film, so those and their trends with composition are unchecked. In crystalline ZnO, each method makes the vacancy deep, with no stable +1 charge, as is observed. Its filled level's depth there was 32% (1.0 eV) less than its absorption peak's energy in HSE06, which misses our bar of 0.8 eV, and 9 to 11% less in DD-PBE0 and HISS. With no bar set, 53 neutral vacancies' filled levels in amorphous InGaZnO₄ were compared with the mean optical depths of states in two sorts of transistor, which were put down to vacancies only by comparison with DFT. On average HSE06's were 17 and 31% too shallow, DD-PBE0's 36 and 13% too deep, and HISS's within 15%. HSE06's gap of amorphous InGaZnO₄ is 21% under measured ones, and DD-PBE0's and HISS's are 8 to 9% over.", "cell": {"atoms": "In24 Zn48 O84", "side_Å": 12.53, "film's_density_g/cm³": 6.17}, "site": "cell 2, site 96 (In2Zn2), an O that was chosen at random, apart from its cell's others", "that_O_in_the_perfect_film": {"its_metals_(and_how_many_O_each_has)": "Zn at 1.96 Å (4 O), Zn at 2.03 Å (4 O), In at 2.06 Å (5 O), In at 2.46 Å (6 O)", "Bader_charge_e": -1.27, "electron's_potential_energy_over_the_mean_at_O_eV": -0.32, "atoms_within_3.5_Å_xyz": "O 0.00 0.00 0.00; Zn -1.23 0.39 1.47; Zn 2.01 -0.27 -0.02; In -1.06 -1.04 -1.43; In 0.60 2.39 -0.01; O 0.15 1.83 1.93; O 1.84 -0.88 1.93; O -0.87 0.65 -2.77; Zn 0.15 -1.95 2.37; O -2.86 1.11 0.45; O 2.71 1.53 0.59; O 1.39 2.31 -1.94; O 2.78 -0.65 -1.72; O 0.20 -2.23 -2.57; O -1.38 3.06 -0.78"}, "cell's_gap_eV": {"r²SCAN": 0.82, "HSE06": 1.93, "DD-PBE0": 2.61, "HISS": 2.83, "HSE06, relaxed": 2.02}, "calculated_static_permittivity_in_the_correction": 14.1, "charges": [{"charge": "+2", "starting_structures": "22, of which 22 went to another place or bonding", "has_settled_at_another_O_site": {"its_metals_(and_how_many_O_each_has)": "In at 2.17 Å (5 O), In at 2.26 Å (6 O), In at 2.30 Å (6 O), In at 2.37 Å (6 O)", "Bader_charge_e": -1.3, "electron's_potential_energy_over_the_mean_at_O_eV": 0.5}, "from_the_chosen_site_Å": 2.98, "film's_change": {"furthest_move": "O by 2.38 Å", "move_over_0.5_Å": "4 O and 3 Zn", "bonds_broken": "3 In–O and 2 Zn–O", "bonds_made": "2 In–O and 6 Zn–O"}, "atoms_within_3.5_Å_xyz": "O -1.13 1.61 -0.64; O 1.74 -0.05 -1.50; O 0.14 -0.20 2.34; In -1.76 0.90 1.30; In -0.12 -1.96 1.36; In 0.81 2.29 -0.51; O -2.06 -1.20 0.70; In 0.70 -1.81 -1.82; O 2.19 1.55 0.83; O 1.34 -2.51 0.10; Zn 3.02 -0.07 -0.13; In -1.11 1.38 -2.80; O -0.38 -0.61 -3.25; O -0.67 2.55 2.17; In 1.32 1.74 2.71", "formation_energy_eV": {"r²SCAN": 1.78, "HSE06": 1.79, "DD-PBE0": 2.41, "HISS": 2.71}, "of_which_the_images'_correction_in_r²SCAN_eV": 0.32, "formation_energy_at_the_chosen_site,_before_it_settles_eV": {"r²SCAN": 4.25, "HSE06": 4.3, "DD-PBE0": 4.92, "HISS": 5.34, "HSE06, relaxed": 4.32}}, {"charge": "+1", "starting_structures": "5, of which 2 gave electrons to the conduction band", "trapped_electrons": {"of_the_highest_filled_level": "In with 3 O has 22% (and gains 0.39 e), Zn with 4 O has 5% (and gains 0.07 e)", "closest_of_those_metals": "In–Zn at 3.03 Å, against 4.08 in the perfect film"}, "has_settled_at_another_O_site": {"its_metals_(and_how_many_O_each_has)": "In at 2.17 Å (5 O), In at 2.26 Å (6 O), In at 2.30 Å (6 O), In at 2.37 Å (6 O)", "Bader_charge_e": -1.3, "electron's_potential_energy_over_the_mean_at_O_eV": 0.5}, "from_the_chosen_site_Å": 2.98, "film's_change": {"furthest_move": "O by 2.30 Å", "move_over_0.5_Å": "5 O, 1 In and 4 Zn", "bonds_broken": "4 In–O and 5 Zn–O", "bonds_made": "2 In–O and 8 Zn–O"}, "trapped_electrons'_Kohn–Sham_level_eV": {"r²SCAN": -0.09, "HSE06": -0.53, "DD-PBE0": -1.16, "HISS": -0.93, "HSE06, relaxed": -0.65}, "formation_energy_eV": {"r²SCAN": 2.24, "HSE06": 2.18, "DD-PBE0": 2.5, "HISS": 2.93, "HSE06, relaxed": 2.21}, "of_which_the_images'_correction_in_r²SCAN_eV": 0.07}, {"charge": "0", "starting_structures": "39, of which 9 gave electrons to the conduction band", "trapped_electrons": {"of_the_highest_filled_level": "In with 3 O has 19% (and gains 0.70 e), Zn with 3 O has 9% (and gains 0.22 e), Zn with 4 O has 7% (and gains 0.13 e)", "closest_of_those_metals": "Zn–Zn at 2.70 Å, against 2.86 in the perfect film"}, "film's_change": {"furthest_move": "O by 1.47 Å", "move_over_0.5_Å": "5 O, 3 Zn and 1 In", "bonds_broken": "4 In–O and 3 Zn–O", "bonds_made": "3 In–O and 6 Zn–O"}, "atoms_within_3.5_Å_xyz": "In -0.49 -1.14 -0.67; O -0.66 0.92 -1.37; Zn -1.45 0.37 1.48; O 0.00 1.76 1.76; In 0.21 2.51 -0.19; O 1.87 -0.69 1.77; Zn 0.07 -1.77 2.14; Zn 3.01 -0.19 0.08; O 0.26 -2.07 -2.44; O -3.06 1.22 0.64; O 2.92 1.70 0.54; O 2.87 -0.62 -1.77; In -2.69 1.53 -1.58; O 1.41 2.51 -1.95; In 2.05 1.30 2.51", "trapped_electrons'_Kohn–Sham_level_eV": {"r²SCAN": -0.31, "HSE06": -0.89, "DD-PBE0": -1.54, "HISS": -1.36, "HSE06, relaxed": -0.86}, "formation_energy_eV": {"r²SCAN": 2.59, "HSE06": 2.31, "DD-PBE0": 2.33, "HISS": 2.77, "HSE06, relaxed": 2.31}}], "level_(+2/0)_from_the_conduction_edge_eV": {"r²SCAN": 0.41, "HSE06": 0.26, "DD-PBE0": -0.04, "HISS": 0.03}, "stable_charge_at_the_conduction_edge,_before_any_hop": {"r²SCAN": "+2", "HSE06": "+2", "DD-PBE0": "0", "HISS": "+2"}, "those_methods_agree_on_it": false, "levels_with_every_charge_at_the_chosen_site_eV": {"(+2/0)": {"r²SCAN": -0.83, "HSE06": -0.99, "DD-PBE0": -1.3, "HISS": -1.28, "HSE06, relaxed": -1.0}}, "notes": ["At charge +2, relaxing in HSE06 led to another structure, with a move of 0.6 Å, so that has no value.", "At charge +1, in r²SCAN and HSE06, the highest filled level lies over the conduction edge or within 0.6 eV of it, so in a larger cell the band may take its electrons."], "note_on_the_runs": "A run of rough relaxations has up to four, with the time of all and the steps of the longest.", "run_times": ["rough r²SCAN relaxations of a search, in our DFT code, 20 runs (155 to 156 atoms): 37 to 268 s each on 8 vCPUs (AMD EPYC).", "relaxations with a learned potential, and not DFT (155 atoms): 8 s on one shared H100.", "rough r²SCAN relaxations of a search, in our DFT code, 25 runs (155 to 156 atoms): 67 to 2,163 s each on 4 vCPUs (AMD EPYC, AMD EPYC 9755, Intel Xeon).", "r²SCAN relaxation and single point, in our DFT code, 7 runs (155 to 156 atoms): 109 to 258 s each on 8 vCPUs (AMD EPYC).", "single points in HSE06, DD-PBE0, HISS, with the search for lower states, in our DFT code, 5 runs (155 to 156 atoms): 39 to 142 s each on one H100.", "HSE06 relaxation and single point, in our DFT code, 5 runs (155 to 156 atoms): 21 to 59 s each on one H100.", "the molecule O₂ in each method, in our DFT code (2 atoms): 65 s on one H200.", "r²SCAN force constants by finite differences, in our DFT code (156 atoms): 521 s on 8 vCPUs (Intel Xeon).", "single points in r²SCAN, HSE06, DD-PBE0, HISS, with the search for lower states, in our DFT code (156 atoms): 104 s on one H100.", "single points in HSE06, with the search for lower states, in our DFT code (156 atoms): 34 s on one H100."]}